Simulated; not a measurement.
{"formula": "AgAuSe", "space_group": "C2/m", "property": "Bader charges", "method": {"name": "r²SCAN, with Bader's analysis of the density", "program": "our DFT code", "known_error": "In our tests on over 100 crystals, our DFT code's and VASP's mean charges of an element differed by 0.01 e in the median, and by about 0.3 e at most, in perchlorates, where our DFT code's match a calculation with all the electrons."}, "notes": ["A Bader charge is not an oxidation state: in a salt it's usually smaller, and in an alloy it also counts how the atoms share the space.", "Our own script averages the atoms' charges, and gives any maximum of the density on a bond between two like atoms of a non-metal or metalloid to those atoms.", "Electrons between the atoms, as in an electride, count as an atom's unless the density has a maximum there.", "The values leave out spin–orbit coupling.", "The remaining notes are on the crystal's structure and ground state.", "r²SCAN puts Cu's and Ag's filled d levels too high, so such a compound's gap is typically 0.6 to 1.1 eV too narrow, and can close."], "caution": "The crystal's structure or ground state is in some doubt; see the notes after the results.", "values": {"mean_charges_e": {"Ag": 0.32, "Au": -0.04, "Se": -0.28}, "mean_basin_volumes_Å3": {"Ag": 19.0, "Au": 23.6, "Se": 26.6}}, "structure": {"cell": {"a": 7.725, "b": 6.711, "c": 5.434, "beta": 101.01}, "sites": [["Ag", "4i", 0.0539, 0, 0.2668], ["Au", "4e", 0.25, 0.25, 0], ["Se", "4i", 0.3005, 0, 0.6901]], "relaxed_in": "r²SCAN", "starting_structure": "a calculated one from the Alexandria database"}, "ground_state": {"method": "r²SCAN", "program": "our DFT code", "energy_above_hull_meV_per_atom": 7, "magnetic_order": "none"}, "notes_on_the_results": {"notes": ["The remaining notes are on the crystal's structure and ground state.", "Learned potentials relaxed some other structures of this formula and put them higher, and DFT didn't calculate them, so one may still be lower."]}, "run_times": {"this_property": ["Our DFT code, r²SCAN single point with Bader charges (6 atoms, 700 k-points): 35 s on 4 vCPUs (AMD EPYC)."]}}